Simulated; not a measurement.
{"formula": "Sr4InGa3", "space_group": "Pmm2", "property": "electric field gradients and quadrupole couplings", "method": {"name": "r²SCAN", "program": "dft", "known_error": "In our tests on 74 crystals, 83 quadrupole couplings of various elements lay typically 10% from the measured ones, and within 25% four times in five, though small ones can be far off."}, "notes": ["The gradients are for atoms at rest. Vzz is the tensor's principal value of largest size. A coupling is the size of eQVzz/h, for the isotope's tabulated quadrupole moment Q (Stone, IAEA, INDC(NDS)-0833, 2021). A site's number counts its element's sites in the structure's order.", "Spin–orbit coupling is left out, which can move the gradients at and beside In. In our tests it moved some heavy elements' by next to nothing, and Bi's in Bi₂Se₃ by over half."], "caution": "Some of these results are doubtful; see the notes after them.", "values": {"sites": {"Sr1": {"Vzz_1e21_V_per_m2": -0.97, "asymmetry": 0.46, "isotope": "87Sr", "quadrupole_coupling_size_MHz": 7.15, "highest_NQR_line_MHz": 1.17}, "Sr2": {"Vzz_1e21_V_per_m2": 0.78, "asymmetry": 0.15, "isotope": "87Sr", "quadrupole_coupling_size_MHz": 5.76, "highest_NQR_line_MHz": 0.959}, "Sr3": {"Vzz_1e21_V_per_m2": -1.27, "asymmetry": 0.3, "isotope": "87Sr", "quadrupole_coupling_size_MHz": 9.37, "highest_NQR_line_MHz": 1.55}, "Sr4": {"Vzz_1e21_V_per_m2": 1.46, "asymmetry": 0.52, "isotope": "87Sr", "quadrupole_coupling_size_MHz": 10.7, "highest_NQR_line_MHz": 1.75}, "In": {"Vzz_1e21_V_per_m2": 4.51, "asymmetry": 0.36, "isotope": "115In", "quadrupole_coupling_size_MHz": 84.2, "highest_NQR_line_MHz": 13.9}, "Ga1": {"Vzz_1e21_V_per_m2": -3.24, "asymmetry": 0.83, "Vzz_axis": "along a", "isotope": "69Ga", "quadrupole_coupling_size_MHz": 13.4, "highest_NQR_line_MHz": 7.42}, "Ga2": {"Vzz_1e21_V_per_m2": 2.66, "asymmetry": 0.38, "Vzz_axis": "along b", "isotope": "69Ga", "quadrupole_coupling_size_MHz": 11.0, "highest_NQR_line_MHz": 5.63}, "Ga3": {"Vzz_1e21_V_per_m2": -3.57, "asymmetry": 0.83, "Vzz_axis": "along a", "isotope": "69Ga", "quadrupole_coupling_size_MHz": 14.8, "highest_NQR_line_MHz": 8.19}}}, "structure": {"cell": {"a": 4.491, "b": 4.848, "c": 11.989}, "sites": [["Sr", "1a", 0, 0, 0], ["Sr", "1b", 0, 0.5, 0.4877], ["Sr", "1c", 0.5, 0, 0.2747], ["Sr", "1d", 0.5, 0.5, 0.7798], ["In", "1a", 0, 0, 0.6993], ["Ga", "1b", 0, 0.5, 0.1912], ["Ga", "1c", 0.5, 0, 0.5625], ["Ga", "1d", 0.5, 0.5, 0.0821]], "relaxed_in": "r²SCAN", "starting_structure": "a calculated one from the Alexandria database"}, "ground_state": {"method": "r²SCAN", "program": "dft", "energy_above_hull_meV_per_atom": 35, "magnetic_order": "none"}, "notes_on_the_results": {"notes": ["By Löwdin's projections, Ga1's p orbital along the axis of Vzz holds 0.75 electrons, and the two across it 0.82 each on average; Ga2's p orbital along the axis of Vzz holds 0.81 electrons, and the two across it 0.80 each on average; Ga3's p orbital along the axis of Vzz holds 0.75 electrons, and the two across it 0.82 each on average. These counts move charge from anions to cations, so they compare only between sites with like neighbours, and to about 0.03 electron. In our tests an imbalance of under 0.2 electron followed the gradient poorly.", "At Sr1, Sr2, Sr3, Sr4 and In, a coarser mesh of k-points may change the gradient by up to a quarter, or by 0.04 × 10²¹ V/m² where it is small.", "Where the asymmetry is near 1, Vzz's sign and axis say little."]}, "run_times": {"this_property": ["r²SCAN single point with electric field gradients, 2 runs (8 atoms): 21 s (720 k-points) and 38 s (1,540 k-points) on 16 vCPUs (AMD EPYC).", "r²SCAN single point (8 atoms, 336 k-points): 45 s on 4 vCPUs (AMD EPYC).", "Together these used 19 vCPU-minutes."]}}